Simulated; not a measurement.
{"formula": "Rb2PdSnBr6", "space_group": "Fm-3m", "property": "orbital make-up of the electronic states", "method": {"name": "r²SCAN+rVV10, with Löwdin's projections of the states", "program": "our DFT code", "known_error": "In our tests on 61 crystals, our DFT code and VASP agreed within 0.05 eV on a centre and 1 point on a share nine times in ten, but another choice of orbitals often changes a share by 10 to 60% of itself, and typically moves a centre by 0.1 eV, or by 0.3 for an early metal's d and 0.7 for a metal's p."}, "notes": ["Our DFT code projects the states on free atoms' orbitals, made orthogonal by Löwdin's method, and our own script averages over energy, so counts and shares are approximate.", "A shell's centre is the mean energy of the middle 80% of its filled states, over all its element's atoms, and its marks are the means around their 10% and 90% points. Its count includes its share of the bonds, so a formally empty shell has one too.", "Energies are from the Fermi level, and states are counted down to −12 eV, or −17 for Rb 4p, Sn 5s, Sn 5p and Br 4p. A shell may have gaps between its marks, so its centre is a mean and needn't be a level. Weight in a distant band can pull a mark far out, and the centre too.", "Densities of states are of both spins, and are converged to about 5%, except beside narrow peaks and in dips. Those at the Fermi level are averaged over about 0.1 eV, so beside a steep edge they take in its tail.", "The empty d shell of Rb isn't projected on, though those of Ca, Sr and Ba are. So the other atoms' figures take in part of that weight, and can read up to about a fifth higher than they would beside one of those three.", "The rest of the states lies in shells that aren't named, such as most elements' outer s, or in no orbital, as between the atoms. Most metals' empty p shells aren't projected on, so their neighbours' counts and shares take in part of that weight.", "These states are calculated without spin–orbit coupling, which would split Br 4p, Rb 4p and Sn 5p.", "The remaining notes are on the crystal's structure and ground state.", "Without a U, r²SCAN+rVV10 can turn an insulating oxide or halide with moments into a metal.", "r²SCAN+rVV10 can give a metal moments that are too large, or that the real one lacks, and can choose the wrong order."], "caution": "The crystal's structure or ground state is in some doubt; see the notes after the results.", "values": {"filled_shells": {"Rb 4p": {"electrons_per_atom": 6.0, "centre_eV": -11.21, "lower_mark_eV": -11.2, "upper_mark_eV": -11.2}, "Pd 4d": {"electrons_per_atom": 9.0, "centre_eV": -2.47, "lower_mark_eV": -4.6, "upper_mark_eV": -1.1}, "Sn 5s": {"electrons_per_atom": 1.7, "centre_eV": -6.34, "lower_mark_eV": -10.5, "upper_mark_eV": -1.2}, "Sn 5p": {"electrons_per_atom": 1.7, "centre_eV": null, "lower_mark_eV": null, "upper_mark_eV": -1.6}, "Br 4p": {"electrons_per_atom": 5.5, "centre_eV": -3.22, "lower_mark_eV": -5.1, "upper_mark_eV": -1.8}}, "states_at_the_fermi_level_per_eV_per_atom": 0.19, "mean_states_per_eV_per_atom_in_ranges_from_the_fermi_level": {"−1.5 to 0 eV": 0.24, "−0.3 to 0 eV": 0.13, "0 to 0.3 eV": 0.27, "0 to 1.5 eV": 0.13}, "shares_at_the_fermi_level_percent": {"Pd 4d": 50, "Br 4p": 34, "Sn 5p": 7, "Sn 5s": 3, "the rest": 6}, "states_at_the_fermi_level_per_eV_per_atom_of_its_element": {"Pd 4d": 0.96, "Sn 5s": 0.063, "Sn 5p": 0.13, "Br 4p": 0.11}}, "structure": {"cell": {"a": 10.845}, "sites": [["Rb", "8c", 0.25, 0.25, 0.25], ["Pd", "4a", 0, 0, 0], ["Sn", "4b", 0.5, 0.5, 0.5], ["Br", "24e", 0.2428, 0, 0]], "relaxed_in": "r²SCAN+rVV10", "starting_structure": "a calculated one from the Open Quantum Materials Database"}, "ground_state": {"method": "r²SCAN+rVV10", "program": "our DFT code", "energy_above_hull_meV_per_atom": 87, "magnetic_order": "antiferromagnetic"}, "notes_on_the_results": {"notes": ["Part of Sn 5p lies far down, among the s bands, which pull its lower mark down to −15.5 eV, and can pull its centre too, which comes out at −6.29 eV, so neither is given as a value.", "Within 1.5 eV of the Fermi level the density of states, per eV and atom and averaged over about 0.1 eV, is highest (1.26) at the lower end of that range. Within 1.5 eV of the Fermi level it is lowest (0.006) at the upper end of that range.", "The remaining notes are on the crystal's structure and ground state.", "In its magnetic order, a distortion shifts atoms by up to 0.01 Å, which is averaged out in the structure that is given."]}, "run_times": {"this_property": ["Our DFT code, r²SCAN+rVV10 single point with density of states (20 atoms, 6×6×6 k-mesh, 10×10×10 k-mesh for the density of states, spin-polarised): 61 s on 16 vCPUs (AMD EPYC)."]}}